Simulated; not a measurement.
{"fragment": "SiF2I2", "formula": "SiF2I2", "face": "CoSi(100)", "about": "Part of a network of reactions for the thermal atomic layer deposition of CoSi on itself. The slab was cut from the crystal at rev-vdW-DF2's lattice (a = 4.419 Å), and is 7.5 Å thick, with its lowest 50% of atoms held and Co and Si outermost. In rev-vdW-DF2 it had the lowest surface energy, by only 1 to 3%, of 29 endings of 6 low-index faces that aren't polar, each in its smallest cell, at chemical potentials midway between those of the film's equilibria with its two neighbouring solids. In rev-vdW-DF2's tests of this slab with Cl, CO and an adatom, a finer k-mesh than the energies' moved an energy of adsorption by up to 0.008 eV (0.5%), a wider cell (where the site was the same) by 0.005 eV (0.3%), and more held layers by 0.01 eV (0.7%), where the percentages are of those energies' mean size. The clean slab has no moment in rev-vdW-DF2, but r²SCAN+rVV10 has a magnetic state that is 20 meV an atom lower, which isn't used.", "method": "Plane-wave PAW DFT. rev-vdW-DF2 made the structures and vibrations, from starts that learned potentials proposed, and r²SCAN+rVV10, optB88-vdW and RPBE are single points on those structures. optB88-vdW is close kin to rev-vdW-DF2, so their agreement shows little, and RPBE has no dispersion, so it binds large fragments too weakly. A star marks what is adsorbed. Each fragment is alone in its cell on a clean face, where a film that grows is crowded and rough. Energies are electronic, with no zero-point energy unless they say so. The slab is Co48Si48, with its lowest 48 atoms held, in a cell of 1.17 nm² by 25 Å, with a dipole correction. Its k-mesh is 2×2 shifted for structures and 3×3 for energies, which are extrapolated from a Gaussian smearing of 0.2 eV. Each energy had a search for lower electronic states. rev-vdW-DF2's also tested for a magnet, and the other methods have spin only where it found one. Free molecules and solids were relaxed in rev-vdW-DF2 too, in cells and meshes of their own, and each method has one cutoff for them and the slab. Atoms count as bonded within 1.22 times the sum of their covalent radii plus 0.1 Å, and hollows of different stacking aren't told apart. Wavenumbers are with the slab held still, so by the reduced mass the stretch of a bond to one of its atoms is too low, by up to about half where that atom is much the lighter.", "search": "The learned potential PET-MAD relaxed 112 starts, which were made by bringing the free molecule down onto the face, so a form that lies behind a barrier isn't among them. It then tried 96 changes to the lowest. Another learned potential relaxed 144 more starts. DFT relaxed 5 of the proposed structures.", "known_errors": ["Against 9 binding energies of H, O and small molecules on Ru, Rh and Ir, derived from measurements, the mean absolute error was 0.33 eV (29% of the mean size) in rev-vdW-DF2, 0.49 (43%) in r²SCAN+rVV10, 0.33 (29%) in optB88-vdW and 0.29 (25%) in RPBE. In rev-vdW-DF2, all of them were too strong. RPBE's error is mostly that of NH₃ and two alkanes, which it binds too weakly or not at all. In rev-vdW-DF2, 7 differences between them of over 0.2 eV (0.61 on average) were 25% off, and 100% had the right sign. So rev-vdW-DF2 missed our pass mark (0.2 eV and 25%, with differences under 50% off and 85% right in sign). Trends between faces are barely tested. No measured case had a halogen, a precursor or a large ligand, or was on Mo or a compound.", "A random 75 early fragments were searched again, about three times as hard and from another seed. In rev-vdW-DF2 that found a state over 0.1 eV lower (3% of a mean formation energy) in 6 of them, by at most 0.8 eV. The larger ones among them had had about 50 to 65 starts on PET-MAD, where later ones have 112."], "adsorption_energy_eV": {"reaction": "SiF2I2(g) → SiF2I2*", "rev-vdW-DF2": -1.26, "r²SCAN+rVV10": -1.4, "optB88-vdW": -1.29, "RPBE": -0.16, "range": "1.24 eV, 121% of their mean size (0.14 eV without RPBE)", "signs": "agree"}, "formation_energy_eV": {"reaction": "2 HF(g) + SiH4(g) + 2 HI(g) → SiF2I2* + 4 H2(g)", "rev-vdW-DF2": -5.02, "r²SCAN+rVV10": -5.39, "optB88-vdW": -5.18, "RPBE": -3.53, "range": "1.86 eV, 39% of their mean size (0.37 eV without RPBE)", "signs": "agree"}, "desorption": {"about": "Whole, by detailed balance with an ideal gas, assuming that every collision sticks with no barrier, on 15 sites a nm². It may react sooner. The adsorbate's atoms vibrate harmonically on a rigid slab, with imaginary modes and those under 50 cm⁻¹ raised to that, which understates the entropy of what is loosely bound.", "°C": [200, 300, 400], "rev-vdW-DF2_zero_point_change_on_adsorbing_eV": 0.01, "free_energy_of_adsorption_at_10_Pa_eV": {"rev-vdW-DF2": [0.07, 0.33, 0.59], "r²SCAN+rVV10": [-0.07, 0.19, 0.45], "optB88-vdW": [0.04, 0.3, 0.56]}, "log10_rate_constant_per_s": {"rev-vdW-DF2": [4.4, 6.5, 8.0], "r²SCAN+rVV10": [2.9, 5.3, 7.0], "optB88-vdW": [4.1, 6.3, 7.8], "range": [1.5, 1.2, 1.0]}, "unbound_at_this_structure_or_too_weakly_bound_for_a_rate_in": ["RPBE"]}, "in_rev-vdW-DF2": {"bonded": "I to 1 Co (×2)", "bonds_to_the_slab_Å": {"I4–Co(s)": [2.59], "I5–Co(s)": [2.59]}, "own_bonds_Å": {"F1–Si2": 1.6, "Si2–F3": 1.59, "Si2–I4": 2.5, "Si2–I5": 2.5}, "bader_charge_e": 0.08, "bader_charges_e": {"F1": -0.84, "Si2": 2.33, "F3": -0.86, "I4": -0.28, "I5": -0.27}, "work_function_eV": {"clean": 4.79, "with_it": 4.4}, "d_band_centre_of_the_bonded_atoms_when_clean_eV": -1.05, "largest_move_of_a_slab_atom_Å": 0.13, "wavenumbers_cm-1": "27 28 35 45 71 83 92 149 163 168 177 328 400 822 905", "poses_and_their_eV_above_it_on_the_structures_mesh": [["I to 1 Co (×2)", 0.0], ["I to 1 Co (×2)", 0.02]], "structure_Å": "F1 0.00 0.00 5.00; Si2 0.09 0.09 3.41; F3 1.20 1.18 3.07; I4 0.90 -2.14 2.63; I5 -2.12 0.93 2.62; Co(s) 0.81 -2.22 0.04; Co(s) -2.28 0.87 0.04"}, "run_times": ["a search for a fragment's poses with the learned potential PET-MAD (101 atoms): 1,130 s on 16 vCPUs (Intel Xeon).", "relaxations with a learned potential, and not DFT (101 atoms): 22 s on one shared H100.", "rev-vdW-DF2 relaxation of a slab, 6 runs (96 to 101 atoms): 26 to 198 s each on 16 vCPUs (AMD EPYC, Intel Xeon).", "rev-vdW-DF2 single point on a slab, with a search for lower electronic states, 3 runs (96 to 101 atoms): 18 to 1,712 s each on 16 vCPUs (AMD EPYC, Intel Xeon).", "r²SCAN+rVV10 single point on a slab, with a search for lower electronic states, 2 runs (96 to 101 atoms): 173 to 246 s each on 16 vCPUs (AMD EPYC, Intel Xeon).", "optB88-vdW single point on a slab, with a search for lower electronic states, 2 runs (96 to 101 atoms): 42 to 233 s each on 16 vCPUs (AMD EPYC, Intel Xeon).", "RPBE single point on a slab, with a search for lower electronic states, 2 runs (96 to 101 atoms): 36 to 46 s each on 16 vCPUs (AMD EPYC).", "rev-vdW-DF2 force constants of an adsorbate by finite differences in the DFT code (101 atoms): 1,419 s on 16 vCPUs (Intel Xeon)."]}